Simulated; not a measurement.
{"formula": "Li2SrPuBr8", "space_group": "P-1", "property": "relaxed structure and formation energy", "method": {"name": "r²SCAN+rVV10", "program": "dft", "known_error": "On compounds of Pa to Cm in our tests, with or without rVV10, it missed over 50 measured formation enthalpies by 0.07 to 0.08 eV per atom and 147 volumes by 2.2% on average."}, "notes": ["A learned potential took the relaxation's first steps, and DFT finished it. No distortion of lower symmetry was looked for, except any that an order of spins or orbitals brings, so the crystal may be unstable against one.", "The values with spin–orbit coupling rest on a further run, with no atom moved and the spins started along c. All the others leave it out. With Pa to Cm we haven't tested the coupling's effect on the formation energy against measurement, and it can differ much between functionals and between programs.", "The hull is built from a list of measured and predicted phases of these elements, in the same method. Most of those were relaxed by a learned potential and then loosely by DFT, which in a few left the potential's cell as it was.", "In our tests the cohesive energies of Th to Cm missed by up to 1 eV per atom.", "The density takes Pu's mass number as 244.", "A label such as Br1 counts that element's sites, in the structure's order.", "Our list of phases has no other structure of this formula, so none was compared.", "A partly filled 5f shell has several states in r²SCAN, and a calculation can end in one that is up to 0.1 eV per atom above the lowest, with another gap and another ranking of the magnetic orders.", "The moments on plutonium are the spins alone, without the orbital moment, which opposes the spin and is usually as large or larger. The real moments on plutonium, and their order, may be quite different, or they may vanish.", "Plutonium has no stable isotope, so this crystal is radioactive.", "r²SCAN+rVV10 can choose the wrong magnetic order, or give one to a crystal that really has none."], "caution": "Some of these results are doubtful; see the notes after them.", "values": {"formation_energy_eV_per_atom": -1.8, "energy_above_hull_meV_per_atom": 53, "cohesive_energy_eV_per_atom": 3.53, "band_gap_eV": 0.89, "gap_is_direct": false, "least_direct_gap_eV": 0.92, "density_g_per_cm3": 4.3, "volume_Å3_per_atom": 31.68, "magnetic_order": "ferromagnetic", "kind_of_order_is_decided_in_this_method": false, "net_moment_μB_per_formula_unit": 4.0, "formation_energy_with_spin_orbit_eV_per_atom": -1.807, "band_gap_with_spin_orbit_eV": 0.86, "dimensions_of_bonding": 3, "is_polar": false, "nearest_neighbours_Å": {"Li–Br": 2.49, "Pu–Br": 2.72, "Sr–Br": 2.99}, "neighbours": {"Li": "4 Br (2 at 2.49, 1 at 2.54 and 1 at 2.63 Å) [LiBr₄, with angles of 99 to 132°]", "Sr": "6 Br (2 at 2.99, 2 at 3.06 and 2 at 3.11 Å) [SrBr₆ octahedron, angles 77 to 103°]", "Pu": "6 Br (2 at 2.72, 2 at 2.75 and 2 at 2.83 Å) [PuBr₆ octahedron, angles 87 to 93°]", "Br1": "1 Li at 2.63 Å, 1 Pu at 2.83 Å and 1 Sr at 3.11 Å", "Br2": "1 Pu at 2.75 Å and 1 Sr at 3.06 Å", "Br3": "1 Li at 2.54 Å and 1 Pu at 2.72 Å", "Br4": "2 Li at 2.49 Å (81° apart) and 1 Sr at 2.99 Å"}, "shortest_distances_of_other_pairs_Å": {"Li–Li": 3.24}, "lowest_mixture_of_other_formulas": [{"formula": "Li2PuBr6", "space_group": "C2/m", "share_of_atoms": 0.75, "formation_energy_eV_per_atom": -1.662, "structure_is_by_analogy": true}, {"formula": "SrBr2", "space_group": "P4/n", "share_of_atoms": 0.25, "formation_energy_eV_per_atom": -2.424, "structure_is_from": "the Materials Project"}], "energy_above_that_mixture_meV_per_atom": 53}, "structure": {"cell": {"a": 6.705, "b": 6.888, "c": 8.858, "alpha": 71.45, "beta": 89.33, "gamma": 79.03}, "sites": [["Li", "2i", 0.4613, 0.3488, 0.1748], ["Sr", "1a", 0, 0, 0], ["Pu", "1b", 0, 0, 0.5], ["Br", "2i", 0.0922, 0.269, 0.2037], ["Br", "2i", 0.1296, 0.2296, 0.669], ["Br", "2i", 0.3766, 0.751, 0.5466], ["Br", "2i", 0.4176, 0.736, 0.0679]], "relaxed_in": "r²SCAN+rVV10", "before_relaxation": {"source": "a calculated one from the Alexandria database", "space_group": "P-1", "cell": {"a": 6.985, "b": 7.348, "c": 8.957, "alpha": 71.28, "beta": 89.38, "gamma": 78.74}, "sites": [["Li", "2i", 0.463, 0.3538, 0.1742], ["Sr", "1a", 0, 0, 0], ["Pu", "1b", 0, 0, 0.5], ["Br", "2i", 0.1214, 0.2358, 0.2106], ["Br", "2i", 0.1279, 0.2147, 0.6673], ["Br", "2i", 0.3565, 0.7502, 0.5533], ["Br", "2i", 0.3946, 0.7249, 0.0617]]}}, "notes_on_the_results": {"notes": ["Through its 4 Br, Li shares an edge with 1 Li, and corners with 3 Sr and 2 Pu. Through its 6 Br, Sr shares edges with 2 Pu, and corners with 6 Li. Through its 6 Br, Pu shares edges with 2 Sr, and corners with 4 Li.", "The formation energy is relative to bcc Li, fcc Sr (ferromagnetic in r²SCAN+rVV10, unlike the real metal; the moments lower that metal by about 8 meV per Sr atom), distorted δ-Pu (not its usual form, antiferromagnetic in r²SCAN+rVV10, unlike the real metal) and solid Br₂.", "The magnetic order is undecided, since the lowest states are too close to rank with confidence.", "The band gap is indirect, from Γ to the zone-boundary point k = (0, 0, 0.5). Both edges of the gap belong to the majority spin. The least direct gap within one spin lies at the zone-boundary point k = (0, 0, 0.5). r²SCAN puts the filled 5f levels of plutonium too high and the empty ones too low, so the real gap may be much wider than r²SCAN's, as it was by 1.5 to 2 eV in our tests of three dioxides. Here k is in the reciprocal axes of the conventional cell."]}, "run_times": {"relaxation_and_ground_state": ["The learned potential PET-OMat, first guess at the structure, which DFT may not use (12 atoms): 6 s on 4 vCPUs (AMD EPYC).", "r²SCAN+rVV10 single point, 19 runs (spin-polarised): from 47 s (12 atoms, 60 k-points, light settings) to 6.5 min (24 atoms, 60 k-points) on 16 vCPUs, summing to 31 min.", "r²SCAN+rVV10 relaxation, with its SCF unconverged (12 atoms, 24 k-points, spin-polarised): 63 s on 16 vCPUs (AMD EPYC).", "r²SCAN+rVV10 relaxation, 2 runs (12 atoms, spin-polarised): 2.0 min (60 k-points, 2 steps) and 8.9 min (24 k-points, 8 steps) on 16 vCPUs (Intel Xeon).", "r²SCAN+rVV10 single point with band energies, 3 runs (12 atoms, spin-polarised): from 73 s (40 k-points, bands at 16 k-points) to 3.6 min (120 k-points, bands at 194 k-points) on 16 vCPUs (Intel Xeon), summing to 6.7 min.", "r²SCAN+rVV10+SOC single point with band energies (12 atoms, 40 k-points, bands at 16 k-points): 5.7 min on 16 vCPUs (Intel Xeon).", "Together these used 15 vCPU-hours."]}}